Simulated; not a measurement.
{"formula": "K4Ba3PaO8", "space_group": "C2/m", "property": "band gap", "method": {"name": "HSE06, without phonons or spin–orbit coupling", "program": "dft", "known_error": "We have no test on such magnets, and in our tests on 44 magnetic insulators of 3d metals HSE06 missed the measured gap by 0.7 eV on average."}, "notes": ["Whether the gap is direct is left open, since the calculated cell is nearly 2 copies of a smaller one, whose bands it folds together.", "Spin–orbit coupling, which is left out, may narrow this gap, as it does those of UO₃'s forms by 0.4 to 1.0 eV (Wei et al., 2025).", "Without it, HSE06's gaps for four of those are 0.3 to 1.3 eV wider than the measured ones.", "HSE06 with spin–orbit coupling isn't set up here for magnets.", "The remaining notes are on the crystal's structure and ground state.", "Few compounds of Pa have been made, so a missing competing phase is likelier than usual.", "The ground state's two gaps alone don't show whether spin–orbit coupling has inverted the bands.", "r²SCAN can choose the wrong magnetic order, or give one to a crystal that really has none."], "caution": "The crystal's structure or ground state is in some doubt; see the notes after the results.", "structure": {"cell": {"a": 13.083, "b": 7.758, "c": 7.663, "beta": 125.65}, "sites": [["K", "2a", 0, 0, 0], ["K", "2b", 0, 0.5, 0], ["K", "4f", 0.25, 0.25, 0.5], ["Ba", "2c", 0, 0, 0.5], ["Ba", "4e", 0.25, 0.25, 0], ["Pa", "2d", 0, 0.5, 0.5], ["O", "4i", 0.2293, 0, 0.7407], ["O", "4i", 0.2909, 0, 0.2773], ["O", "8j", 0.0051, 0.2923, 0.7059]], "relaxed_in": "r²SCAN", "starting_structure": "a calculated one from the Alexandria database"}, "values": {"band_gap_eV": 1.25, "gap_type": null, "least_direct_gap_eV": null, "band_gap_with_spin_orbit_eV": null, "sizes_of_the_largest_moments_within_atomic_spheres_μB": {"O": 0.47}}, "ground_state": {"method": "r²SCAN", "program": "dft", "energy_above_hull_meV_per_atom": 69, "band_gap_eV": 0.33, "band_gap_with_spin_orbit_eV": 0.1, "magnetic_order": "ferromagnetic", "kind_of_order_is_decided_in_this_method": false}, "notes_on_the_results": {"notes": ["The remaining notes are on the crystal's structure and ground state.", "The crystal's relaxation began in space group R-3m with 16 atoms in the primitive cell, and didn't keep that symmetry.", "The magnetic order is undecided, since the lowest states are too close to rank with confidence.", "The gap depends on the order: in r²SCAN and on the same k-points, another state, with opposed spins and no net moment, has a gap that is 0.07 eV wider."]}, "run_times": {"this_property": ["HSE06 single point with band energies (16 atoms, 3×3×3 k-mesh, bands at 8 k-points, spin-polarised): 5.0 min on 16 vCPUs (Intel Xeon)."]}}